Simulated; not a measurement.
{"property": "core-level binding energies and their shifts (XPS)", "surface": "bare Al(111)", "species": "OH (hydroxyl radical), adsorbed whole. Its O is bonded to 3 Al of the surface, in a hollow with no atom of the next layer beneath it.", "structure_from": "r²SCAN+rVV10 in our DFT code relaxed it, after a search with a learned potential. It's the lowest structure found in which the adsorbate stays whole, and its reactions, which may lead lower, weren't searched for. In that functional it lies at -3.94 eV from the clean slab and the free adsorbate.", "series": ["Core levels after adsorption of OHx on bare Al(111), changing the number of H", "Core levels after adsorption of the radicals CH3, NH2, OH and F on bare Al(111), changing the element", "Core levels after adsorption of OH on the close-packed faces of bare metals, changing the metal"], "slab": "The slab was cut from the bulk crystal, with 4 atomic layers. The lowest 2 are held at the bulk's places. Here its cell has 64 Al, O and H in all, on 1.10 nm², which makes 0.91 of the added species per nm².", "definition": "A binding energy is the energy that takes one electron out of that atom's core shell, with the other electrons relaxed and the nuclei held, as in the main line of an X-ray photoelectron spectrum (XPS). It counts from the Fermi level. For a shift from a gas, the clean face's work function is added. A shift is this line less the other, so that a positive one is a higher binding energy. Its initial-state part is the change in the depth of the shell's Kohn–Sham level without a hole, and its final-state part is the rest, which is negative where the hole is better screened. Satellites, multiplets and vibrations are left out.", "method": "Plane-wave PAW DFT in VASP 6.6.1, in r²SCAN, RPBE and PBEsol, all on that one structure, with a cutoff of 450 eV, real-space projectors, Gaussian smearing of 0.15 eV, a Γ-centred 3×3 mesh, and the Coulomb kernel cut off across the vacuum. The PAW files are Al_GW, O and H. Each energy is the difference of two self-consistent total energies, with and without the hole (ΔSCF). The hole is spherical and has no spin, and the rest of the core is frozen. The runs have no spin. The electron goes to the Fermi level. Our own classical correction, for a charge and its mirror image with the calculated dipole, takes out the repulsion of the hole's periodic images. Charges are Bader's, from critic2, and count the hole's own. They're only a rough guide to a shift, since a hole makes its atom's basin swell, and the border between two atoms of one element moves easily. So a species' gain of Bader electrons overstates what the hole draws from the slab, most of all where its atom is bonded to the surface. A bond here is a distance within about 0.4 Å of the sum of two covalent radii.", "scale": "The calculation gives only differences, so each functional is made to match one measured line of each element, which no shift depends on: O 1s at 539.9 eV in H2O gas (as given by Ozaki et al., 2016); Al 2p3/2 at 72.7 eV from the Fermi level in aluminium (as given by Preobrajenski et al., 2021).", "known_errors": "Our lab check was on faces of metals, clean and with atoms or small molecules. r²SCAN missed 19 measured shifts of the substrate's own top atoms by 0.07 eV on average, or 20% of their mean size (RPBE by 0.06 eV and PBEsol by 0.06 eV), and by 0.1 at most, and had the right sign in 15 of the 15 of 0.2 eV or more. It missed 34 binding energies by 0.20 eV on average, or 0.05% (RPBE by 0.26 eV and PBEsol by 0.27 eV), and by 0.7 at most. In a change of those from one species or surface to another it missed by 0.29 eV, or 23% of the changes' mean size. That met our own marks. It had no case like this one, with such a species on this sort of substrate, so these values' errors may be larger. On the molecules by which we chose the PAW files, r²SCAN's shifts differed on average from those of all-electron PySCF, whose whole core relaxes, by 0.03 eV for O (2%; 8 molecules; 0.05 eV in the final-state part alone) and 0.15 eV for Al (6%; 6 molecules; 0.09 eV in the final-state part alone). In tests on Al, Cu or Ru, a line moved by 0.02 eV on average and 0.07 at most with the holes twice as far apart, at the same coverage (6 holes, in PBEsol); by 0.01 eV on average and 0.02 at most with a finer k-mesh (6 holes, in PBEsol); by 0.04 eV on average and 0.14 at most with a cutoff of 600 eV and exact projectors (6 holes, in r²SCAN). At the top of a tall species the holes' distance moved one by 0.11 eV. No thicker slab of a metal was tested. No shift of a surface species from a free molecule was checked against measurements, and such a one also has the error of the face's vacuum level. The lines are for this coverage, and include the field of the species in the other cells. In three PBEsol tests outside metals, a quarter of the coverage moved a line by 0.14 to 0.37 eV, or 14 to 27% of the species' change to the vacuum level. A line also depends on its structure: bonds 0.02 Å shorter moved one molecule's Hf 4f by 0.22 eV.", "substrate": {"about": "Its own lines are of a hole in a supercell of 64 atoms of the bulk crystal, at the slab's calculated lattice. The scales' crystals have lattices of their own, so even a pure metal's line can differ a little from the one that sets its scale.", "binding_energy_eV": {"Al 2p3/2": {"r²SCAN": 72.65, "RPBE": 72.64, "PBEsol": 72.64}}, "clean_face's_work_function_eV": {"r²SCAN": 4.07, "RPBE": 3.97, "PBEsol": 4.1}, "work_function_with_the_species_in_r²SCAN_eV": 3.68}, "lines": [{"line": "O 1s", "atom": "O1", "which_is": "O in OH, bonded to H, and to 3 Al of the surface", "atoms_like_it_with_itself": 1, "bond_lengths_ang": {"H": [0.97], "surface Al": [2.03, 2.03, 2.05]}, "height_over_the_clean_face's_outermost_heavy_atom_ang": 1.1, "binding_energy_eV": {"r²SCAN": 533.18, "RPBE": 533.01, "PBEsol": 533.14}, "shifts": [{"from": "free H2O's O bonded to 2 H", "eV": {"r²SCAN": -2.65, "RPBE": -2.92, "PBEsol": -2.66}, "initial-state_part_in_r²SCAN_eV": 2.15, "final-state_part_in_r²SCAN_eV": -4.8}], "in_r²SCAN": {"bader_charge_without_and_with_the_hole_e": [-1.68, -1.17], "species'_gain_of_bader_electrons_with_the_hole": 0.38, "correction_for_the_hole's_images_already_included_eV": 0.0}}, {"line": "Al 2p3/2", "atom": "Al2", "which_is": "surface Al bonded to 9 Al, and to O of the species", "atoms_like_it_with_itself": 3, "bond_lengths_ang": {"Al": "2.74 to 2.99", "species O": [2.03]}, "height_over_the_clean_face's_outermost_heavy_atom_ang": 0.0, "binding_energy_eV": {"r²SCAN": 73.17, "RPBE": 73.16, "PBEsol": 73.16}, "shifts": [{"from": "the substrate's own line", "eV": {"r²SCAN": 0.52, "RPBE": 0.52, "PBEsol": 0.52}, "initial-state_part_in_r²SCAN_eV": 0.56, "final-state_part_in_r²SCAN_eV": -0.04}], "in_r²SCAN": {"bader_charge_without_and_with_the_hole_e": [0.32, -0.95], "correction_for_the_hole's_images_already_included_eV": 0.0}}], "agreement_of_the_functionals": {"shifts_whose_sign_they_agree_on": 2, "shifts_whose_sign_they_disagree_on": 0, "their_mean_span": "0.14 eV, or 9% of the shifts' mean size"}, "clean_face's_top_atoms'_binding_energies_in_r²SCAN_eV": ["Al bonded to 9 Al, 0.0 Å deep: 72.58", "Al bonded to 12 Al, 2.3 Å deep: 72.63"], "structure": {"about": "In Å, with z along the outward normal. The atoms with lines are numbered, and the rest of the species and the slab's nearest atoms follow.", "cell_ang": [[11.281, 0.0, 0.0], [-5.641, 9.77, 0.0], [0.0, 0.0, 19.0]], "atoms": ["O1 0.00 0.00 0.00", "Al2 -0.02 -1.72 -1.09", "H 0.01 -0.01 0.97", "Al 1.48 0.87 -1.09", "Al -1.51 0.87 -1.07", "Al -1.43 -4.07 -1.05", "Al 1.40 -4.07 -1.03", "Al 0.00 -3.27 -3.41", "Al -1.41 -0.79 -3.35", "Al 1.39 -0.81 -3.36", "Al 2.82 -1.63 -1.08", "Al -2.86 -1.63 -1.10", "Al -0.02 3.29 -1.10"]}, "run_times": ["the ground state of a slab in VASP, in PBEsol and then RPBE and then r²SCAN (66 atoms): 303 s on 16 vCPUs (AMD EPYC).", "a core hole of a slab in VASP, in PBEsol and then RPBE and then r²SCAN, 2 runs (66 atoms): 404 to 552 s each on 16 vCPUs (AMD EPYC)."]}